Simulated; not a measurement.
{"formula": "Cr3TeO8", "space_group": "P6_3mc", "property": "band gap", "method": {"name": "HSE06, without phonons or spin–orbit coupling, but for the values that name the coupling", "program": "dft", "known_error": "In our tests on 44 magnetic insulators of 3d metals, HSE06 missed the measured gap, mostly an edge of absorption, by 0.7 eV on average, and was usually too wide."}, "notes": ["The least direct gap is taken within one spin.", "HSE06's band edges were sought on its k-mesh, at points where the ground state's bands lie at or near their edges, and where its own levels pointed to a narrower gap. So a place that symmetry doesn't fix is usually taken from those bands, and is only rough.", "HSE06 can hold up moments and open a false gap in a compound that is really a metal, as many with one d electron or a mixed valence are.", "That is with the moments along c, and is only an estimate, since a magnet's band edges may be other states in the two methods.", "Coordinates of k are in the reciprocal axes of the conventional cell.", "The remaining notes are on the crystal's structure and ground state.", "r²SCAN+U can choose the wrong magnetic order, or give one to a crystal that really has none."], "caution": "The crystal's structure or ground state is in some doubt; see the notes after the results.", "structure": {"cell": {"a": 5.877, "c": 9.05}, "sites": [["Cr", "6c", 0.1706, 0.8294, 0], ["Te", "2b", "1/3", "2/3", 0.2774], ["O", "2a", 0, 0, 0.0806], ["O", "2b", "1/3", "2/3", 0.8953], ["O", "6c", 0.172, 0.828, 0.3845], ["O", "6c", 0.4783, 0.5217, 0.1311]], "relaxed_in": "r²SCAN+U (U = 1 eV on Cr)", "starting_structure": "a calculated one from the Alexandria database"}, "values": {"band_gap_eV": 1.39, "gap_type": "indirect", "valence_top_at": "near k = (0.39, 0.2, 0)", "conduction_bottom_at": "Γ", "least_direct_gap_eV": 1.56, "least_direct_gap_at": "near k = (0.37, 0.24, 0)", "band_gap_with_spin_orbit_eV": 1.39, "sizes_of_the_largest_moments_within_atomic_spheres_μB": {"Cr": 2.25, "O": 0.31}}, "ground_state": {"method": "r²SCAN+U", "program": "dft", "energy_above_hull_meV_per_atom": 111, "band_gap_eV": 0.52, "band_gap_with_spin_orbit_eV": 0.52, "magnetic_order": "ferromagnetic", "kind_of_order_is_decided_in_this_method": false}, "notes_on_the_results": {"notes": ["Both edges belong to the majority spin.", "Spin–orbit coupling doesn't change the gap in r²SCAN+U on this structure, and so is taken not to change HSE06's.", "The remaining notes are on the crystal's structure and ground state.", "The magnetic order is undecided, since the lowest states are too close to rank with confidence."]}, "run_times": {"this_property": ["HSE06 single point with band energies (24 atoms, 48 k-points, bands at 5 k-points, spin-polarised): 2.8 min on 16 vCPUs (AMD EPYC)."]}}